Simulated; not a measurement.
{"formula": "CsRbSeF6", "space_group": "P3m1", "property": "relaxed structure and formation energy", "method": {"name": "r²SCAN", "program": "dft", "known_error": "On oxides and halides in our tests, it missed measured formation enthalpies by 0.07 eV per atom and volumes by 1% on average. Its competing phases and elements may have used any of our builds. Put on one zero, their energies agreed within 0.13 meV per atom in nine of ten, but about one magnetic run in fifty ended in another state."}, "notes": ["A learned potential took the relaxation's first steps, and DFT finished it. No distortion of lower symmetry was looked for, except any that an order of spins or orbitals brings, so the crystal may be unstable against one.", "The hull is built from a list of measured and predicted phases of these elements, in the same method. Most of those were relaxed by a learned potential and then loosely by DFT, which in a few left the potential's cell as it was.", "A label such as F1 counts that element's sites, in the structure's order.", "The formation energy is relative to bcc Cs, bcc Rb, trigonal Se and F₂ molecules.", "Our list of phases has no other structure of this formula, so none was compared.", "The gap of a halide in r²SCAN is typically 25 to 35% too narrow, by our tests."], "structure": {"cell": {"a": 6.218, "c": 4.773}, "sites": [["Cs", "1a", 0, 0, 0], ["Rb", "1b", "1/3", "2/3", 0.4115], ["Se", "1c", "2/3", "1/3", 0.7201], ["F", "3d", 0.4998, 0.5002, 0.9155], ["F", "3d", 0.8056, 0.1944, 0.4838]], "relaxed_in": "r²SCAN", "before_relaxation": {"source": "a guess, made by putting other elements into another crystal's structure, and relaxing or resizing it with learned potentials", "space_group": "P3m1", "cell": {"a": 6.193, "c": 4.777}, "sites": [["Cs", "1a", 0, 0, 0], ["Rb", "1b", "1/3", "2/3", 0.4153], ["Se", "1c", "2/3", "1/3", 0.726], ["F", "3d", 0.498, 0.502, 0.9163], ["F", "3d", 0.8051, 0.1949, 0.4857]]}}, "values": {"formation_energy_eV_per_atom": -2.396, "energy_above_hull_meV_per_atom": 4, "cohesive_energy_eV_per_atom": 3.42, "band_gap_eV": 4.63, "gap_is_direct": false, "least_direct_gap_eV": 5.02, "density_g_per_cm3": 4.27, "volume_Å3_per_atom": 17.76, "magnetic_order": "none", "dimensions_of_bonding": 3, "is_polar": true, "nearest_neighbours_Å": {"Se–F": 1.87, "Rb–F": 2.97, "Cs–F": 3.12}, "neighbours": {"Cs": "12 F (3 at 3.12, 6 at 3.13 and 3 at 3.23 Å) [CsF₁₂ anticuboctahedron]", "Rb": "12 F (3 at 2.97, 3 at 3.00 and 6 at 3.14 Å) [RbF₁₂ anticuboctahedron]", "Se": "6 F (3 at 1.87 and 3 at 2.02 Å) [SeF₆ octahedron, angles 86 to 100°]", "F1": "1 Se at 2.02 Å, 2 Rb at 2.97 and 3.00 Å and 2 Cs at 3.13 Å", "F2": "1 Se at 1.87 Å, 2 Cs at 3.12 and 3.23 Å and 2 Rb at 3.14 Å"}, "lowest_mixture_of_other_formulas": [{"formula": "Cs2SeF6", "space_group": "P-3m1", "share_of_atoms": 0.5, "formation_energy_eV_per_atom": -2.405, "structure_is_from": "OQMD"}, {"formula": "Rb2SeF6", "space_group": "P6_3mc", "share_of_atoms": 0.5, "formation_energy_eV_per_atom": -2.395, "structure_is_by_analogy": true}], "energy_above_that_mixture_meV_per_atom": 4}, "notes_on_the_results": {"notes": ["The relaxed crystal is itself among the listed phases, one built by analogy with a form of CsRbTeF₆.", "No moments survive from a start with parallel spins.", "The band gap is indirect, from K to Γ. The least direct gap lies at L."]}, "run_times": {"relaxation_and_ground_state": ["The learned potential PET-MAD, first guess at the structure, which DFT may not use (9 atoms): 12 s on 4 vCPUs (Intel Xeon).", "r²SCAN single point, 2 runs (9 atoms): 13 s (80 k-points, spin-polarised) and 13 s (252 k-points) on 4 vCPUs (Intel Xeon).", "r²SCAN relaxation (9 atoms, 80 k-points, 6 steps): 15 s on 4 vCPUs (Intel Xeon).", "r²SCAN single point with band energies, 2 runs (9 atoms, 80 k-points): 9 s (bands at 43 k-points) and 12 s (bands at 69 k-points) on 4 vCPUs (Intel Xeon).", "Together these used 4.9 vCPU-minutes."]}}